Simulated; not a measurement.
{"formula": "CsBC2F8", "space_group": "P2_1/m", "property": "band gap", "method": {"name": "HSE06, without phonons or spin–orbit coupling, but for the values that name the coupling", "program": "dft"}, "notes": ["Coordinates of k are in the reciprocal axes of the conventional cell."], "structure": {"cell": {"a": 5.966, "b": 7.516, "c": 8.189, "beta": 101.09}, "sites": [["Cs", "2e", 0.0113, 0.25, 0.2248], ["B", "2e", 0.6815, 0.25, 0.799], ["C", "2e", 0.422, 0.25, 0.8366], ["C", "2e", 0.6874, 0.25, 0.5975], ["F", "2e", 0.4253, 0.25, 1.0041], ["F", "2e", 0.4783, 0.25, 0.4949], ["F", "4f", 0.2018, 0.6061, 0.451], ["F", "4f", 0.2062, 0.5971, 0.1268], ["F", "4f", 0.2953, 0.1057, 0.7757]], "relaxed_in": "r²SCAN", "starting_structure": "a measured one from the Crystallography Open Database"}, "values": {"band_gap_eV": 8.36, "gap_type": "indirect", "valence_top_at": "zone-boundary point k = (0.5, 0, −0.5)", "conduction_bottom_at": "Γ", "least_direct_gap_eV": 8.5, "least_direct_gap_at": "Γ", "band_gap_with_spin_orbit_eV": 8.37}, "ground_state": {"method": "r²SCAN", "program": "dft", "energy_above_hull_meV_per_atom": 310, "band_gap_eV": 7.29, "magnetic_order": "none"}, "notes_on_the_results": {"notes": ["The gap with spin–orbit coupling is HSE06's, plus the 0.01 eV that the coupling adds to the gap in r²SCAN on this structure."], "on_the_method": {"known_error": "In our tests on 19 halides to which it gave over 6 eV, HSE06 was 2 eV narrower than the measured gap on average."}}, "run_times": {"this_property": ["HSE06 single point with band energies (24 atoms, 16 k-points, bands at 4 k-points): 17 s on 16 vCPUs (AMD EPYC).", "r²SCAN+SOC single point with band energies (24 atoms, 30 k-points, with a search for the band edges over many further k-points): 21 s on 16 vCPUs (Intel Xeon).", "Together these used 10 vCPU-minutes.", "Of these, the runs added for a study of the band edges with spin–orbit coupling (methods run: r²SCAN+SOC) used 5.6 vCPU-minutes.", "A calculation may also rest on runs that weren't added for it."]}}